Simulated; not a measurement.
{"formula": "ZrCo3P2", "space_group": "C2/m", "property": "plasma frequency and Fermi velocity", "method": {"name": "r²SCAN", "program": "The DFT code and BoltzTraP2 26.3.1", "known_error": "In our tests on 28 metals, its plasma frequencies missed the measured ones by 13% in the median and were mostly too high, most of all in the magnets Fe and FeSn, at 1.7 and 2.6 times the measured."}, "notes": ["BoltzTraP2 interpolated the bands from 706 irreducible k-points. The sums over the Fermi surface are at 300 K, without spin–orbit coupling. The plasma frequency is Drude's, unscreened. All electrons are taken to have one mean free path λ, which isn't calculated. Correlations that make electrons heavier are left out.", "These are the figures of the magnetic order that is given, and can change much with that order.", "The remaining notes are on the crystal's structure and ground state.", "r²SCAN puts the magnetic metals Cr, Fe and Co too low in energy beside many of their compounds, so one that has been made can seem unstable, most of all where that element is among its competing phases.", "r²SCAN can give a metal moments that are too large, or that the real one lacks, and can choose the wrong order."], "caution": "The crystal's structure or ground state is in some doubt; see the notes after the results.", "values": {"plasma_frequency_eV": 1.59, "rms_fermi_velocity_1e5_m_per_s": 1.78, "resistivity_times_mean_free_path_1e-16_ohm_m2": 39.0, "lowest_plasma_frequency_eV": 1.07, "highest_plasma_frequency_eV": 1.96, "resistivity_times_mean_free_path_along_best_axis_1e-16_ohm_m2": 27.8, "resistivity_times_mean_free_path_along_worst_axis_1e-16_ohm_m2": 65.3, "spin_polarisation_of_current_percent": -13}, "structure": {"cell": {"a": 14.506, "b": 3.577, "c": 8.858, "beta": 107.5}, "sites": [["Zr", "2a", 0, 0, 0], ["Zr", "4i", 0.1532, 0, 0.6916], ["Co", "2d", 0, 0.5, 0.5], ["Co", "4i", 0.0419, 0, 0.3336], ["Co", "4i", 0.2181, 0, 0.3917], ["Co", "4i", 0.322, 0, 0.0363], ["Co", "4i", 0.3785, 0, 0.7962], ["P", "4i", 0.1991, 0, 0.1328], ["P", "4i", 0.3608, 0, 0.5465], ["P", "4i", 0.4628, 0, 0.218]], "relaxed_in": "r²SCAN", "starting_structure": "a calculated one from the Alexandria database"}, "ground_state": {"method": "r²SCAN", "program": "dft", "energy_above_hull_meV_per_atom": 50, "magnetic_order": "ferrimagnetic", "kind_of_order_is_decided_in_this_method": false}, "notes_on_the_results": {"notes": ["The plasma frequency is 1.96 eV along b, 1.60 along a and 1.07 normal to the ab plane, with a root mean square of 1.59.", "The resistivity times λ is 27.8 × 10⁻¹⁶ Ω m² along b, 39.0 along a and 65.3 normal to the ab plane, with a harmonic mean of 39.0.", "The mean plasma frequency is 1.05 eV for the majority spin and 1.19 eV for the minority spin, which add in squares. In these sums the two spins have 0.25 and 0.12 states per eV and atom, with root-mean-square velocities of 1.43 and 2.35 × 10⁵ m/s. With one relaxation time, the current's spin polarisation is 13%, in favour of the minority spin.", "The remaining notes are on the crystal's structure and ground state.", "The magnetic order is undecided, since the lowest states are too close to rank with confidence."]}, "run_times": {"this_property": ["r²SCAN single point with band energies, 6 runs (18 atoms, 480 k-points, spin-polarised): from 63 s (bands at 111 k-points) to 1.7 min (bands at 320 k-points) on 16 vCPUs, summing to 8.2 min.", "BoltzTraP2, band interpolation and Boltzmann transport, 3 runs (18 atoms, 15 bands): from 3 s (111 irreducible k-points) to 5 s (706 irreducible k-points) on 4 vCPUs (AMD EPYC), summing to 12 s.", "Together these used 2.2 vCPU-hours."]}}